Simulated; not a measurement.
{"formula": "Sr2Pd4In3Ge", "space_group": "P-4m2", "property": "plasma frequency and Fermi velocity", "method": {"name": "r²SCAN", "program": "The DFT code and BoltzTraP2 26.3.1", "known_error": "In our tests on 28 metals, its plasma frequencies missed the measured ones by 13% in the median and were mostly too high, most of all in the magnets Fe and FeSn, at 1.7 and 2.6 times the measured."}, "notes": ["BoltzTraP2 interpolated the bands from 228 irreducible k-points. The sums over the Fermi surface are at 300 K, without spin–orbit coupling. The plasma frequency is Drude's, unscreened. All electrons are taken to have one mean free path λ, which isn't calculated. Correlations that make electrons heavier are left out."], "values": {"plasma_frequency_eV": 4.48, "rms_fermi_velocity_1e5_m_per_s": 6.16, "resistivity_times_mean_free_path_1e-16_ohm_m2": 16.0, "lowest_plasma_frequency_eV": 3.13, "highest_plasma_frequency_eV": 5.01, "resistivity_times_mean_free_path_along_best_axis_1e-16_ohm_m2": 12.9, "resistivity_times_mean_free_path_along_worst_axis_1e-16_ohm_m2": 30.1}, "structure": {"cell": {"a": 4.703, "c": 10.249}, "sites": [["Sr", "2g", 0, 0.5, 0.2467], ["Pd", "1a", 0, 0, 0], ["Pd", "1b", 0.5, 0.5, 0], ["Pd", "2g", 0, 0.5, 0.6157], ["In", "1c", 0.5, 0.5, 0.5], ["In", "2g", 0, 0.5, 0.8757], ["Ge", "1d", 0, 0, 0.5]], "relaxed_in": "r²SCAN", "starting_structure": "a calculated one from the Alexandria database"}, "ground_state": {"method": "r²SCAN", "program": "dft", "energy_above_hull_meV_per_atom": 67, "magnetic_order": "none"}, "notes_on_the_results": {"notes": ["The plasma frequency is 5.01 eV in the ab plane and 3.13 along c, with a root mean square of 4.48. On their own k-mesh, these sums have 0.46 states per eV and atom at the Fermi level.", "The resistivity times λ is 12.9 × 10⁻¹⁶ Ω m² in the ab plane and 30.1 along c, with a harmonic mean of 16.0."]}, "run_times": {"this_property": ["r²SCAN single point with band energies (10 atoms, 196 k-points, bands at 40 k-points): 32 s on 4 vCPUs (AMD EPYC).", "r²SCAN single point with band energies, 4 runs (10 atoms, 196 k-points): from 10 s (bands at 105 k-points) to 51 s (bands at 320 k-points) on 16 vCPUs (AMD EPYC), summing to 1.9 min.", "BoltzTraP2, band interpolation and Boltzmann transport, 3 runs (10 atoms, 8 bands): from 4 s (40 irreducible k-points) to 5 s (228 irreducible k-points) on 4 vCPUs (AMD EPYC), summing to 14 s.", "Together these used 34 vCPU-minutes."]}}